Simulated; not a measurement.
{"formula": "Y2ZrIn3", "space_group": "P4/mmm", "property": "plasma frequency and Fermi velocity", "method": {"name": "r²SCAN", "program": "The DFT code and BoltzTraP2 26.3.1", "known_error": "In our tests on 28 metals, its plasma frequencies missed the measured ones by 13% in the median and were mostly too high, most of all in the magnets Fe and FeSn, at 1.7 and 2.6 times the measured."}, "notes": ["BoltzTraP2 interpolated the bands from 360 irreducible k-points. The sums over the Fermi surface are at 300 K, without spin–orbit coupling. The plasma frequency is Drude's, unscreened. All electrons are taken to have one mean free path λ, which isn't calculated. Correlations that make electrons heavier are left out.", "These are the figures of the magnetic order that is given, and can change much with that order.", "The remaining notes are on the crystal's structure and ground state.", "r²SCAN can give a metal moments that are too large, or that the real one lacks, and can choose the wrong order."], "caution": "The crystal's structure or ground state is in some doubt; see the notes after the results.", "values": {"plasma_frequency_eV": 3.96, "rms_fermi_velocity_1e5_m_per_s": 4.64, "resistivity_times_mean_free_path_1e-16_ohm_m2": 16.5, "lowest_plasma_frequency_eV": 2.96, "highest_plasma_frequency_eV": 4.37, "resistivity_times_mean_free_path_along_best_axis_1e-16_ohm_m2": 13.5, "resistivity_times_mean_free_path_along_worst_axis_1e-16_ohm_m2": 29.8}, "structure": {"cell": {"a": 3.324, "c": 13.37}, "sites": [["Y", "2g", 0, 0, 0.3278], ["Zr", "1a", 0, 0, 0], ["In", "1d", 0.5, 0.5, 0.5], ["In", "2h", 0.5, 0.5, 0.1566]], "relaxed_in": "r²SCAN", "starting_structure": "a calculated one from the Alexandria database"}, "ground_state": {"method": "r²SCAN", "program": "dft", "energy_above_hull_meV_per_atom": 36, "magnetic_order": "antiferromagnetic", "kind_of_order_is_decided_in_this_method": false}, "notes_on_the_results": {"notes": ["The plasma frequency is 4.37 eV in the ab plane and 2.96 along c, with a root mean square of 3.96. On their own k-mesh, these sums have 0.69 states per eV and atom at the Fermi level.", "The resistivity times λ is 13.5 × 10⁻¹⁶ Ω m² in the ab plane and 29.8 along c, with a harmonic mean of 16.5.", "The remaining notes are on the crystal's structure and ground state.", "The magnetic order is undecided, since the lowest states are too close to rank with confidence."]}, "run_times": {"this_property": ["r²SCAN single point with band energies, 5 runs (6 atoms, 576 k-points, spin-polarised): from 13 s (bands at 156 k-points) to 29 s (bands at 320 k-points) on 16 vCPUs (AMD EPYC), summing to 1.7 min.", "BoltzTraP2, band interpolation and Boltzmann transport, 3 runs (6 atoms, 10 bands): from 9 s (63 irreducible k-points) to 11 s (360 irreducible k-points) on 4 vCPUs (AMD EPYC), summing to 30 s.", "Together these used 29 vCPU-minutes."]}}